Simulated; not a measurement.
{"formula": "La3IrAg", "space_group": "Pnma", "property": "Mössbauer parameters", "of": {"nucleus": "193Ir"}, "method": {"name": "r²SCAN", "program": "dft", "known_error": "These runs use's own PAW data, which differ from the ground state's."}, "notes": ["Spin–orbit coupling is left out, which can move the gradients at and beside Ir. In our tests it moved some heavy elements' by next to nothing, and Bi's in Bi₂Se₃ by over half."], "structure": {"cell": {"a": 8.447, "b": 4.773, "c": 14.734}, "sites": [["La", "4c", 0.0051, 0.25, 0.1085], ["La", "4c", 0.1454, 0.25, 0.5199], ["La", "4c", 0.3332, 0.25, 0.7901], ["Ir", "4c", 0.1924, 0.25, 0.9498], ["Ag", "4c", 0.3877, 0.25, 0.1732]], "relaxed_in": "r²SCAN", "starting_structure": "a calculated one from the Alexandria database"}, "values": {"sites": {"Ir": {"isomer_shift_mm_per_s": 3.34, "quadrupole_splitting_mm_per_s": 5.96, "Vzz_1e21_V_per_m2": 38.5, "asymmetry": 0.15, "Vzz_axis": "towards a neighbouring La"}}}, "ground_state": {"method": "r²SCAN", "program": "dft", "energy_above_hull_meV_per_atom": 5, "magnetic_order": "none"}, "notes_on_the_results": {"notes": ["The parameters are for atoms at rest. Velocities are for the γ ray of 73 keV. The splitting has the sign of eQVzz, for the ground level's tabulated quadrupole moment Q of +751 mb (Stone, IAEA, INDC(NDS)-0833, 2021).", "By Löwdin's projections in the DFT code, Ir's d orbitals hold 8.02 electrons, and dxy + dx²−y² − (dxz + dyz)/2 − dz² is +0.08, with z along the axis of Vzz. These counts move charge from anions to cations, so they compare only between sites with like neighbours, and to about 0.03 electron. A positive imbalance makes Vzz more positive, but uneven p orbitals, which aren't counted, often outweigh it.", "The isomer shift is against Ir metal, from the density at the nucleus by a straight line that is fitted to the measured shifts of 7 sites. So few sites make the known error itself unsure, and five of them are complex ions, which we calculated in salts of our own choice."]}, "run_times": {"this_property": ["r²SCAN single point with electric field gradients (20 atoms, 352 k-points): 73 s on 16 vCPUs (Intel Xeon).", "r²SCAN single point with electric field gradients on a coarser k-mesh as a check (20 atoms, 162 k-points): 4.4 min on 4 vCPUs (Intel Xeon).", "r²SCAN single point (20 atoms, 162 k-points): 53 s on 16 vCPUs (Intel Xeon).", "Together these used 51 vCPU-minutes."]}}